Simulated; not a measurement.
{"formula": "CaYb(CN2)Cl2", "space_group": "Cm", "property": "relaxed structure and formation energy", "method": {"name": "r²SCAN", "program": "our DFT code", "known_error": "On compounds other than oxides and halides in our tests, it missed measured formation enthalpies by 0.06 eV per atom and volumes by 1.6% on average. Its competing phases and elements may have used any of our builds. Put on one zero, their energies agreed within 0.13 meV per atom in nine of ten, but about one magnetic run in fifty ended in another state."}, "notes": ["A learned potential took the relaxation's first steps, and DFT finished it. No distortion of lower symmetry was looked for, except any that an order of spins or orbitals brings, so the crystal may be unstable against one.", "The values with spin–orbit coupling rest on a further run, with no atom moved. All the others leave it out. In our tests on six compounds, our DFT code and VASP differed by 0.01 eV per atom on average in the coupling's effect on the formation energy.", "The hull is built from a list of measured and predicted phases of these elements, in the same method. Most of those were relaxed by a learned potential and then loosely by DFT, which in a few left the potential's cell as it was.", "A label such as N1 counts that element's sites, in the structure's order.", "Our list of phases has no other structure of this formula, so none was compared.", "r²SCAN binds trivalent Yb too weakly, by about 0.6 eV for each Yb atom beyond its usual error, and divalent YbCl₂ by 0.4, in our tests against measurement.", "With spin–orbit coupling a gap in r²SCAN is usually too narrow, so it needn't be nearer the real one than the gap without."], "values": {"formation_energy_eV_per_atom": -1.74, "energy_above_hull_meV_per_atom": 0, "cohesive_energy_eV_per_atom": 5.15, "band_gap_eV": 1.12, "gap_is_direct": false, "least_direct_gap_eV": 1.17, "density_g_per_cm3": 4.24, "volume_Å3_per_atom": 18.14, "magnetic_order": "none", "formation_energy_with_spin_orbit_eV_per_atom": -1.725, "band_gap_with_spin_orbit_eV": 0.67, "least_direct_gap_with_spin_orbit_eV": 0.7, "dimensions_of_bonding": 3, "is_polar": true, "nearest_neighbours_Å": {"C–N": 1.23, "Ca–N": 2.44, "Yb–N": 2.44, "Yb–Cl": 2.86}, "neighbours": {"Ca": "3 N (2 at 2.44 and 1 at 2.49 Å) and 4 Cl (2 at 2.86, 1 at 2.89 and 1 at 2.94 Å)", "Yb": "3 N (2 at 2.44 and 1 at 2.48 Å) and 4 Cl (3 at 2.86 and 1 at 2.91 Å)", "C": "2 N at 1.23 Å (180° apart)", "N1": "1 C at 1.23 Å, 2 Ca at 2.44 Å and 1 Yb at 2.48 Å", "N2": "1 C at 1.23 Å, 2 Yb at 2.44 Å and 1 Ca at 2.49 Å", "Cl1": "3 Yb (2 at 2.86 and 1 at 2.91 Å) and 1 Ca at 2.89 Å", "Cl2": "1 Yb at 2.86 Å and 3 Ca (2 at 2.86 and 1 at 2.94 Å)"}, "shortest_distances_of_other_pairs_Å": {"Yb–C": 3.13, "Ca–C": 3.13, "Ca–Yb": 3.77, "Ca–Ca": 3.96, "Yb–Yb": 3.96}, "lowest_mixture_of_other_formulas": [{"formula": "Ca2(CN2)Cl2", "space_group": "C2/m", "share_of_atoms": 0.5, "formation_energy_eV_per_atom": -1.781, "structure_is_from": "OQMD"}, {"formula": "Yb2(CN2)Cl2", "space_group": "C2/m", "share_of_atoms": 0.5, "formation_energy_eV_per_atom": -1.7, "structure_is_by_analogy": true}], "energy_above_that_mixture_meV_per_atom": 0}, "structure": {"cell": {"a": 9.358, "b": 3.964, "c": 6.92, "beta": 98.38}, "sites": [["Ca", "2a", 0, 0, 0], ["Yb", "2a", 0.3717, 0, 0.5439], ["C", "2a", 0.6858, 0, 0.7711], ["N", "2a", 0.5673, 0, 0.8272], ["N", "2a", 0.8045, 0, 0.7147], ["Cl", "2a", 0.0603, 0, 0.4209], ["Cl", "2a", 0.3138, 0, 0.1268]], "relaxed_in": "r²SCAN", "before_relaxation": {"source": "a calculated one from the Open Quantum Materials Database", "space_group": "Cm", "cell": {"a": 9.292, "b": 3.956, "c": 6.881, "beta": 98.53}, "sites": [["Ca", "2a", 0, 0, 0], ["Yb", "2a", 0.372, 0, 0.5429], ["C", "2a", 0.6861, 0, 0.7707], ["N", "2a", 0.5657, 0, 0.8271], ["N", "2a", 0.8058, 0, 0.7131], ["Cl", "2a", 0.0589, 0, 0.4187], ["Cl", "2a", 0.3131, 0, 0.1252]]}}, "notes_on_the_results": {"notes": ["Through its 3 N and 4 Cl, Ca shares edges with 2 Ca and 5 Yb, and corners with 4 Ca. Through its 3 N and 4 Cl, Yb shares edges with 5 Ca and 2 Yb, and corners with 4 Yb. That count leaves out C.", "The formation energy is relative to fcc Ca, fcc Yb, graphite, N₂ molecules and Cl₂ molecules.", "No moments survive from a start with parallel spins.", "The band gap is indirect, from the zone-boundary point k = (1, 0, 0) to a point near k = (0.67, 0.38, 0.37). The least direct gap lies at a point near k = (0.67, 0.38, 0.37). r²SCAN puts ytterbium's filled 4f states too high, so the real gap may be much wider than r²SCAN's. Here k is in the reciprocal axes of the conventional cell."]}, "run_times": {"relaxation_and_ground_state": ["The learned potential PET-MAD, first guess at the structure, which DFT may not use (7 atoms): 17 s on 4 vCPUs (AMD EPYC).", "Our DFT code, r²SCAN single point, 3 runs (7 atoms): from 9 s (50 k-points) to 24 s (320 k-points) on 4 vCPUs (Intel Xeon), summing to 52 s.", "Our DFT code, r²SCAN relaxation (7 atoms, 72 k-points, 6 steps): 16 s on 4 vCPUs (Intel Xeon).", "Our DFT code, r²SCAN single point with band energies, 3 runs (7 atoms, 72 k-points): from 21 s (bands at 15 k-points) to 29 s (bands at 47 k-points) on 4 vCPUs (Intel Xeon), summing to 78 s.", "Our DFT code, r²SCAN+SOC single point with band energies (7 atoms, 50 k-points, bands at 9 k-points): 25 s on 4 vCPUs (Intel Xeon).", "Our DFT code, r²SCAN+SOC single point with band energies (7 atoms, 50 k-points, with a search for the band edges over many further k-points): 19 s on 16 vCPUs (Intel Xeon).", "Together these used 18 vCPU-minutes."]}}